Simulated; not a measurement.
{"formula": "Tl2Np2O7", "space_group": "C2/m", "property": "band gap", "method": {"name": "HSE06, without phonons or spin–orbit coupling", "program": "dft", "known_error": "We have no test on such magnets, and in our tests on four magnetic dioxides of actinides HSE06 missed the measured gap by 0.3 eV on average."}, "notes": ["Spin–orbit coupling, which is left out, may narrow this gap.", "In our tests on 202 insulators with thallium, it took 0.15 eV off the gap in the median, and up to 1.0.", "HSE06 with spin–orbit coupling isn't set up here for magnets.", "The remaining notes are on the crystal's structure and ground state.", "A partly filled 5f shell has several states in r²SCAN, and a calculation can end in one that is up to 0.1 eV per atom above the lowest, with another gap and another ranking of the magnetic orders.", "The ground state's moments on neptunium are the spins alone, without the orbital moments that spin–orbit coupling brings. The real moments on neptunium, and their order, may be quite different, or they may vanish.", "r²SCAN puts the filled 5f levels of neptunium too high and the empty ones too low, so the real gap may be much wider than r²SCAN's, as it was by 1.5 to 2 eV in our tests of three dioxides.", "The ground state's two gaps alone don't show whether spin–orbit coupling has inverted the bands.", "r²SCAN can choose the wrong magnetic order, or give one to a crystal that really has none."], "values": {"band_gap_eV": 2.74, "gap_type": "direct", "valence_top_at": "Γ", "conduction_bottom_at": "Γ", "least_direct_gap_eV": 2.74, "band_gap_with_spin_orbit_eV": null}, "structure": {"cell": {"a": 14.15, "b": 4.355, "c": 6.796, "beta": 111.45}, "sites": [["Tl", "4i", 0.3884, 0, 0.555], ["Np", "4i", 0.1492, 0, 0.9965], ["O", "2a", 0, 0, 0], ["O", "4i", 0.101, 0, 0.7078], ["O", "4i", 0.2007, 0, 0.2899], ["O", "4i", 0.3092, 0, 0.0037]], "relaxed_in": "r²SCAN", "starting_structure": "a calculated one, made by putting other elements into a structure from the Materials Project or the Crystallography Open Database and relaxing it with the learned potential PET-OMat"}, "ground_state": {"method": "r²SCAN", "program": "dft", "energy_above_hull_meV_per_atom": 33, "band_gap_eV": 1.06, "band_gap_with_spin_orbit_eV": 0.66, "magnetic_order": "antiferromagnetic"}, "notes_on_the_results": {"notes": ["The remaining notes are on the crystal's structure and ground state.", "The crystal lies 33 meV per atom above another structure of this formula, one built by analogy with a form of K₂Np₂O₇, in space group Imma."]}, "run_times": {"this_property": ["HSE06 single point with band energies, 2 runs (11 atoms, 36 k-points, bands at 5 k-points, spin-polarised): 97 s to 3.5 min each on 16 vCPUs.", "PBEsol+U single point, 2 runs (11 atoms, 16 k-points, spin-polarised): 17 to 18 s each on 4 vCPUs (Intel Xeon).", "PBEsol+U search for the lowest filling of the orbitals (11 atoms, 16 k-points, spin-polarised, light settings): 34 s on 4 vCPUs (Intel Xeon).", "Together these used 87 vCPU-minutes."]}}